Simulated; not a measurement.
{"property": "hyperfine couplings of a paramagnetic defect, as ESR and ENDOR would see them", "host": "Hf₀.₅Zr₀.₅O₂ in hafnia's polar orthorhombic form, with Hf and Zr in alternate (001) planes", "formula": "HfZrO4", "defect": "Y on a site of Hf", "symbol": "Y_Hf", "charge": 0, "spin_S": "1/2", "method": "Every coupling is calculated by DFT, and not measured, in the plane-wave PAW program VASP 6.6.1 (a patched build), with the tensors as in Szász, Hornos, Marsman and Gali (Phys. Rev. B 88, 075202). Each is under its method's name: the screened hybrid HSE06; DD-PBE0, an unscreened hybrid with a share of 1/ε∞ = 0.205 of exact exchange (with ε∞ from r²SCAN in our DFT code); the meta-GGA r²SCAN; or the GGA PBEsol. With less exact exchange a trapped carrier tends to spread further. The cell has 144 sites, on r²SCAN's lattice from our DFT code, with the Γ point alone, a cutoff of 400 eV and the PAW files Hf_sv, O, Y_sv and Zr_sv_GW. The starting structure and the spin came from an earlier search over sites, shapes and spins, in r²SCAN and HSE06 in our DFT code. HSE06 relaxed it at that spin, aiming at forces under 0.05 eV/Å. Each method was then made self-consistent at that one structure and spin, from HSE06's orbitals. The contact term includes VASP's perturbative term for the core's polarisation at O, which VASP finds with a GGA's potential in every method. It leaves out the frozen core's polarisation at Hf, Y and Zr. No quadrupole coupling is given for Hf, as the field gradient there depends too much on the PAW file or on spin–orbit coupling. The calculation is scalar-relativistic, with no spin–orbit coupling, and so has no g shift and no orbital term. It has no vibrations either. Nuclear spins, moments and abundances are from EasySpin's table, after Stone (IAEA INDC(NDS)-0658 and 0650).", "lab_check": "For nuclei other than transition-metal guests' own, the method passed its check against 73 measured couplings of 45 centres: HSE06's median error in a coupling's size was 7%, with 65 within 30%. DD-PBE0's was 7%, r²SCAN's 10% and PBEsol's 19%. HSE06's median error in 16 measured quadrupole couplings' sizes was 8%, and 58 of 71 centres had the point group of their source's model. Signs weren't checked, and many of the measured values were read from abstracts or from others' tables. Another 8 measured centres have no finished calculation.", "known_error": "In tests in HSE06 on a few centres, the largest coupling of the atom with the most spin changed by up to 7% in a cell twice as large (5 centres, in SiC, AlN, Si₃N₄ and HfO₂), by up to 3% with a higher cutoff and finer grids (9 centres), and by under 1% when relaxed further (10). In the first two of those tests, weaker couplings changed by up to 11% and 6%. All of those were at the Γ point. For five more centres in smaller cells of InGaZnO₄, In₂O₃ and ZnO, three of them at a mean-value point, the higher cutoff and finer grids changed none by over 4%. In narrower gaps the spin reaches further, and the errors are larger: for Se⁺ in Si, in PBEsol, 512 sites on a mesh changed the nearest Si's coupling by about 20%, and a weaker one by over a factor of two. Each PAW file was tested on a few small radicals or free ions, against all-electron X2C in PySCF in the same functional, with the coupling's operator by our own code. Each isotope below has VASP's error in a for the worst test with s-like spin, and for the worst with pure p or d spin, whose a comes from polarisation alone, where there was such a test. Those errors are percentages of the all-electron HSE06 value, and a positive one lies on the side away from zero. With p or d spin, much of r²SCAN's and PBEsol's difference from HSE06 in a is this error in the core's treatment, so b and the atoms' spins compare the functionals more fairly. The field gradients weren't tested in that way. Quadrupole couplings of B, Zn, Ga, Ge and In may be somewhat off. Searching 61 defects again, with three times the random moves, found a lower state at 7 of their 183 stable charges (4%).", "definitions": "Couplings are for H = S·A·I, with the state's whole spin S, and include the sign of the isotope's magnetic moment. The isotropic part a is the contact term. The axial part b is half of the dipolar principal value of largest size, so an axial tensor has a + 2b along its axis and a − b across it. At g = 2, 28.0 MHz splits a line by 1 mT. Vzz is the electric field gradient's principal value of largest size, and η is |Vxx − Vyy|/|Vzz|. In the methods other than HSE06, b and Vzz are from the principal values whose axes lie nearest to HSE06's. An atom's spin is the net spin, in electrons, of all the space that is nearer to it than to any other atom, so a vacancy's is shared among its neighbours. The parts by angular momentum are those within its PAW sphere, which misses much of a diffuse orbital and can take in some of a neighbour's. Places are in Å from the defect's middle. They and the axes are in the Cartesian frame of the primitive cell below. A small v is a vacancy.", "notes": ["The search met a lower state, at this charge or another, in which the host had rearranged further or another defect had formed. That state wasn't taken as a start.", "The atom with the most spin lies 4.7 Å from the defect, so the defect's images in the next cells may have helped to set its place.", "A small a of Zr is rough, and wasn't used in finding the point group. The couplings were calculated with VASP's fine grid doubled. "], "structure_in_HSE06": {"in_words": "One Y lies on a 7-fold site of Hf, with 7 O at 2.15 to 2.43 Å.", "atoms_as_element_x_y_z_spin": ["Y 0.00 0.00 0.00 0.00", "O -0.88 1.80 -0.80 0.01", "O -1.43 -1.07 1.29 0.00", "O 0.61 1.04 1.91 0.00", "O 1.17 -1.42 -1.34 0.00", "O 1.31 -1.41 1.29 0.00", "O -1.62 -1.07 -1.32 0.00", "O 2.02 1.08 -0.81 0.33", "O 4.31 1.61 -0.75 0.62"]}, "spin_on_all_atoms_by_element": {"HSE06": {"Hf": -0.03, "O": 1.04, "Y": 0.0, "Zr": -0.01}, "DD-PBE0": {"Hf": -0.03, "O": 1.04, "Y": 0.0, "Zr": -0.01}, "r²SCAN": {"Hf": -0.03, "O": 1.04, "Y": 0.0, "Zr": -0.02}, "PBEsol": {"Hf": -0.02, "O": 1.03, "Y": 0.0, "Zr": -0.01}}, "isotopes": {"⁸⁹Y": {"I": "1/2", "γ/2π_MHz/T": -2.095, "natural_abundance_percent": 100.0, "tests_on_radicals": {"with pure d spin": "none", "with s-like spin": {"all_electron_a_in_HSE06_MHz": -782, "VASP's_error_percent": {"HSE06": 3, "r²SCAN": 4, "PBEsol": 3}}, "VASP's_error_in_b_in_HSE06_percent": 8}}, "¹⁷O": {"I": "5/2", "γ/2π_MHz/T": -5.774, "Q_barn": -0.0256, "natural_abundance_percent": 0.038, "tests_on_radicals": {"with s-like spin": {"all_electron_a_in_HSE06_MHz": -275, "VASP's_error_percent": {"HSE06": 3, "r²SCAN": 15, "PBEsol": 6}}, "with pure p spin": {"all_electron_a_in_HSE06_MHz": -58.8, "VASP's_error_percent": {"HSE06": 5, "r²SCAN": 69, "PBEsol": 19}}, "VASP's_error_in_b_in_HSE06_percent": 2}}, "¹⁷⁷Hf": {"I": "7/2", "γ/2π_MHz/T": 1.728, "Q_barn": 3.37, "natural_abundance_percent": 18.6, "tests_on_radicals": {"with pure d spin": "none", "with s-like spin": {"all_electron_a_in_HSE06_MHz": 511, "VASP's_error_percent": {"HSE06": 10, "r²SCAN": 10, "PBEsol": 12}}, "VASP's_error_in_b_in_HSE06_percent": -7}}, "⁹¹Zr": {"I": "5/2", "γ/2π_MHz/T": -3.975, "Q_barn": -0.176, "natural_abundance_percent": 11.22, "tests_on_radicals": {"with pure d spin": {"all_electron_a_in_HSE06_MHz": 241, "VASP's_error_percent": {"HSE06": 16, "r²SCAN": 58}}, "with s-like spin": {"all_electron_a_in_HSE06_MHz": -255, "VASP's_error_percent": {"HSE06": -12, "r²SCAN": -9, "PBEsol": -10}}, "VASP's_error_in_b_in_HSE06_percent": 0}}}, "about_the_shells": "No symmetry was imposed on the runs. The approximate point group has those of the crystal's operations that keep the nearby atoms within 0.07 Å (0.2 Å in a flexible network, if its bonds match), and the main spins and their couplings within 15%, in HSE06 or on a mesh if one was run. Spins and tensors are averaged over it, since the supercell and its k-point often have less symmetry than the defect. Where they split like nuclei by more than that, the group found is too low. A shell is the nuclei of one element that lie about as far from the defect's middle and whose principal values match within about 5% of the largest, by symmetry or by chance. Its values are their mean, and its place, neighbours and axis are those of one of them. Only the defect's own atoms, those with the most spin and the most strongly coupled are given, and none that lies nearly as close to the defect's image in the next cell. The values are for one frozen structure, whose spin can be gathered on fewer atoms than ESR finds. A real centre that hops or tunnels between like distortions shows their average, and one on another of the host's sites may differ.", "approximate_point_group": "C1", "shells": [{"nucleus": "⁸⁹Y", "count": 1, "role": "the defect's own", "place_Å": "0.00 0.00 0.00", "from_the_nearest_atom_with_the_most_spin_Å": 4.66, "neighbours": "7 O at 2.15 to 2.43 Å", "spin_on_each_atom": {"HSE06": 0.004, "DD-PBE0": 0.004, "r²SCAN": 0.003, "PBEsol": 0.003}, "spin_in_its_sphere_in_HSE06": {"p": 0.005, "d": 0.001, "f": 0.002}, "isotropic_a_MHz": {"HSE06": -2.83, "DD-PBE0": -2.78, "r²SCAN": -2.59, "PBEsol": -1.49}, "axial_b_MHz": {"HSE06": -1.46, "DD-PBE0": -1.5, "r²SCAN": -1.59, "PBEsol": -1.54}, "principal_values_in_HSE06_MHz": [-5.76, -1.38, -1.36], "axis_of_b_in_HSE06": "0.79 0.46 -0.41"}, {"nucleus": "¹⁷O", "count": 1, "role": "the one with the most spin in HSE06", "place_Å": "4.31 1.61 -0.75", "neighbours": "2 Hf at 2.13 to 2.21 Å, 1 Zr at 2.29 Å and 1 O at 2.36 Å", "spin_on_each_atom": {"HSE06": 0.618, "DD-PBE0": 0.596, "r²SCAN": 0.546, "PBEsol": 0.459}, "spin_in_its_sphere_in_HSE06": {"s": 0.011, "p": 0.519}, "isotropic_a_MHz": {"HSE06": -53.5, "DD-PBE0": -47.9, "r²SCAN": -78.6, "PBEsol": -27.0}, "core's_part_of_a_in_HSE06_MHz": 83.4, "axial_b_MHz": {"HSE06": -97.0, "DD-PBE0": -93.7, "r²SCAN": -86.3, "PBEsol": -70.3}, "principal_values_in_HSE06_MHz": [-247, 44.2, 42.7], "axis_of_b_in_HSE06": "0.86 0.46 0.23", "quadrupole_coupling_eQVzz/h_MHz": {"HSE06": -9.88, "DD-PBE0": -9.45, "r²SCAN": -8.35, "PBEsol": -6.39}, "η_in_HSE06": 0.05}, {"nucleus": "¹⁷O", "count": 1, "place_Å": "2.02 1.08 -0.81", "from_the_nearest_atom_with_the_most_spin_Å": 2.36, "neighbours": "1 Hf at 2.02 Å, 1 Zr at 2.14 Å and 1 Y at 2.43 Å", "spin_on_each_atom": {"HSE06": 0.326, "DD-PBE0": 0.332, "r²SCAN": 0.326, "PBEsol": 0.308}, "spin_in_its_sphere_in_HSE06": {"s": 0.007, "p": 0.281}, "isotropic_a_MHz": {"HSE06": -38.7, "DD-PBE0": -35.4, "r²SCAN": -51.7, "PBEsol": -22.7}, "core's_part_of_a_in_HSE06_MHz": 45.4, "axial_b_MHz": {"HSE06": -52.7, "DD-PBE0": -53.4, "r²SCAN": -52.1, "PBEsol": -46.9}, "principal_values_in_HSE06_MHz": [-144, 14.5, 13.5], "axis_of_b_in_HSE06": "1.00 -0.03 0.05", "quadrupole_coupling_eQVzz/h_MHz": {"HSE06": -5.32, "DD-PBE0": -5.4, "r²SCAN": -5.08, "PBEsol": -4.58}, "η_in_HSE06": 0.5}, {"nucleus": "¹⁷⁷Hf", "count": 1, "place_Å": "2.63 2.81 0.03", "from_the_nearest_atom_with_the_most_spin_Å": 2.21, "neighbours": "7 O at 2.02 to 2.22 Å", "spin_on_each_atom": {"HSE06": -0.018, "DD-PBE0": -0.017, "r²SCAN": -0.015, "PBEsol": -0.011}, "spin_in_its_sphere_in_HSE06": {"s": -0.001, "p": -0.001, "d": -0.018}, "isotropic_a_MHz": {"HSE06": -21.8, "DD-PBE0": -20.8, "r²SCAN": -20.3, "PBEsol": -16.2}, "axial_b_MHz": {"HSE06": -0.79, "DD-PBE0": -0.73, "r²SCAN": -0.66, "PBEsol": -0.39}, "principal_values_in_HSE06_MHz": [-23.4, -21.6, -20.4], "axis_of_b_in_HSE06": "0.66 -0.58 -0.48"}, {"nucleus": "¹⁷O", "count": 1, "place_Å": "6.95 1.03 -0.76", "from_the_nearest_atom_with_the_most_spin_Å": 2.7, "neighbours": "2 Hf at 2.06 to 2.12 Å and 1 Zr at 2.18 Å", "spin_on_each_atom": {"HSE06": 0.041, "DD-PBE0": 0.044, "r²SCAN": 0.061, "PBEsol": 0.075}, "spin_in_its_sphere_in_HSE06": {"s": 0.001, "p": 0.037}, "isotropic_a_MHz": {"HSE06": -6.37, "DD-PBE0": -6.04, "r²SCAN": -9.69, "PBEsol": -4.79}, "core's_part_of_a_in_HSE06_MHz": 6.1, "axial_b_MHz": {"HSE06": -7.3, "DD-PBE0": -7.82, "r²SCAN": -10.2, "PBEsol": -11.8}, "principal_values_in_HSE06_MHz": [-21.0, 1.04, 0.83], "axis_of_b_in_HSE06": "0.89 -0.44 0.12", "quadrupole_coupling_eQVzz/h_MHz": {"HSE06": 1.01, "DD-PBE0": 0.94, "r²SCAN": 0.78, "PBEsol": 0.77}, "η_in_HSE06": 0.6}, {"nucleus": "¹⁷⁷Hf", "count": 1, "place_Å": "5.33 -0.12 0.00", "from_the_nearest_atom_with_the_most_spin_Å": 2.13, "neighbours": "7 O at 2.09 to 2.21 Å", "spin_on_each_atom": {"HSE06": -0.009, "DD-PBE0": -0.009, "r²SCAN": -0.01, "PBEsol": -0.007}, "spin_in_its_sphere_in_HSE06": {"p": -0.001, "d": -0.009}, "isotropic_a_MHz": {"HSE06": -17.3, "DD-PBE0": -16.5, "r²SCAN": -17.1, "PBEsol": -13.7}, "axial_b_MHz": {"HSE06": -0.58, "DD-PBE0": -0.53, "r²SCAN": -0.52, "PBEsol": -0.39}, "principal_values_in_HSE06_MHz": [-18.4, -16.9, -16.5], "axis_of_b_in_HSE06": "-0.58 0.72 -0.38"}, {"nucleus": "⁹¹Zr", "count": 1, "place_Å": "4.97 2.71 -2.64", "from_the_nearest_atom_with_the_most_spin_Å": 2.29, "neighbours": "7 O at 2.03 to 2.29 Å", "spin_on_each_atom": {"HSE06": -0.005, "DD-PBE0": -0.005, "r²SCAN": -0.006, "PBEsol": -0.004}, "spin_in_its_sphere_in_HSE06": {"s": -0.001, "d": -0.004}, "isotropic_a_MHz": {"HSE06": 4.71, "DD-PBE0": 4.32, "r²SCAN": 4.25, "PBEsol": 3.97}, "axial_b_MHz": {"HSE06": -0.58, "DD-PBE0": -0.61, "r²SCAN": -0.64, "PBEsol": -0.71}, "principal_values_in_HSE06_MHz": [5.5, 5.08, 3.55], "axis_of_b_in_HSE06": "-0.10 -0.59 0.80", "quadrupole_coupling_eQVzz/h_MHz": {"HSE06": -37.2, "DD-PBE0": -36.8, "r²SCAN": -34.9, "PBEsol": -33.5}, "η_in_HSE06": 0.28}, {"nucleus": "⁹¹Zr", "count": 1, "place_Å": "2.37 -0.03 -2.61", "from_the_nearest_atom_with_the_most_spin_Å": 3.16, "neighbours": "7 O at 2.05 to 2.23 Å", "spin_on_each_atom": {"HSE06": -0.006, "DD-PBE0": -0.006, "r²SCAN": -0.006, "PBEsol": -0.005}, "spin_in_its_sphere_in_HSE06": {"s": -0.001, "d": -0.005}, "isotropic_a_MHz": {"HSE06": 3.5, "DD-PBE0": 3.31, "r²SCAN": 3.28, "PBEsol": 3.16}, "axial_b_MHz": {"HSE06": -0.35, "DD-PBE0": -0.37, "r²SCAN": -0.41, "PBEsol": -0.43}, "principal_values_in_HSE06_MHz": [4.04, 3.66, 2.8], "axis_of_b_in_HSE06": "0.41 0.25 0.88", "quadrupole_coupling_eQVzz/h_MHz": {"HSE06": 17.4, "DD-PBE0": 17.4, "r²SCAN": 17.2, "PBEsol": 17.2}, "η_in_HSE06": 0.54}], "agreement_between_methods": {"about": "Each is against HSE06. The overlap is 1 − Σ|s − s′|/Σ(|s| + |s′|) over all atoms, and is 1 where their spins are the same. The counts and the mean are over the shells above that have a principal value of 5 MHz or more in HSE06, and the mean is of the changes' sizes, in the principal value whose axis lies nearest to that of HSE06's largest. DD-PBE0 has nearly HSE06's share of exact exchange in this host, so their agreement is little test.", "DD-PBE0": {"overlap_of_the_atoms'_spins": 0.98, "shells_with_the_same_sign_of_a": "7 of 7", "same_strongest_shell": true, "mean_change_in_the_largest_principal_value_percent": 4}, "r²SCAN": {"overlap_of_the_atoms'_spins": 0.93, "shells_with_the_same_sign_of_a": "7 of 7", "same_strongest_shell": true, "mean_change_in_the_largest_principal_value_percent": 10}, "PBEsol": {"overlap_of_the_atoms'_spins": 0.83, "shells_with_the_same_sign_of_a": "7 of 7", "same_strongest_shell": true, "mean_change_in_the_largest_principal_value_percent": 24}}, "host_crystal": {"space_group": "Pc", "primitive_cell_Å": ["0.0000 5.0511 0.0000", "-0.0077 0.0000 5.0781", "5.2654 0.0000 -0.0080"], "supercell_matrix": [[-2, 1, -1], [1, -2, -1], [-1, -2, 1]], "nearest_image_Å": 12.5}, "run_times": ["a rough start in PBEsol or PBEsol+U, an HSE06 relaxation, and the couplings in HSE06 and then in the three other methods, in VASP (144 atoms): 10,522 s on 16 vCPUs (Intel Xeon)."]}